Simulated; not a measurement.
{"formula": "K2Cd(SeO3)2", "space_group": "R-3m", "property": "point defect", "of": {"defect": "Ba on K's site"}, "method": {"name": "r²SCAN supercell at one k-point, searched from several starting structures in PBEsol, relaxed in VASP, given its energies by single points in our DFT code, corrected for its size, and set against HSE06's band edges", "program": "VASP 6.6.1 for the supercells' structures, with our DFT code for their energies, our DFT code for the band edges and the permittivity, and pydefect 0.10.1 for the correction", "known_error": "Twenty donors' levels were 0.15 eV from measured ones on average, but the seven deeper than 0.1 eV were 0.4 off and the worst 1.4; formation energies were 0.5 eV off for Schottky and Frenkel pairs, nearly all in halides, and a like calculation of neutral oxygen vacancies was 0.8 eV off. All those tests but the oxygen vacancies' had VASP's energies for the supercells, and not our DFT code's. The cells weren't relaxed again in our DFT code, which would usually change the energies only slightly."}, "notes": ["Charges from +1 to −1 were calculated, in a supercell of 66 atoms whose images lie 10.7 Å apart. There, at one mean-value k-point, away from Γ, VASP relaxed twelve defect structures with PBEsol, and then, with r²SCAN, the best at each charge that the defect held. A relaxation stops, often at its first step in the second functional, once it is predicted to gain under 4 meV more in the first or 8 meV in the second, and that gain is counted. One that runs out of steps may have up to 50 meV left. The size correction (after Kumagai and Oba) uses a static permittivity of 5.0 to 10.4 by axis.", "This Ba has its usual valence at a charge of +1, so at −1 the last electrons may be trapped on the host's atoms beside it. Only the nearest neighbours are listed, so longer bonds may be left out. HSE06 often makes so wide a gap too narrow, by a few tenths of an eV or, in the widest, by over 2 eV, so levels may lie further from one edge or both than is given, and one just inside the true gap may be missed. The edges' error also passes into the formation energies of charged states, and of those with a shallow or localised carrier.", "The remaining notes are on the crystal's structure and ground state.", "The gap in r²SCAN is typically 20 to 30% too narrow, by our tests."], "caution": "Some of these results are doubtful; see the notes after them.", "structure": {"cell": {"a": 5.699, "c": 18.914}, "sites": [["K", "6c", 0, 0, 0.196], ["Cd", "3a", 0, 0, 0], ["Se", "6c", 0, 0, 0.3762], ["O", "18h", 0.1561, 0.8439, 0.5861]], "relaxed_in": "r²SCAN", "starting_structure": "a measured one from the Crystallography Open Database"}, "values": {"host_band_gap_eV": 5.47, "stable_charges": [1], "further_charges_may_be_stable": true, "transition_levels": [], "formation_energy_with_fermi_level_at_valence_band_top_eV": {"+1": -1.97}, "formation_energy_with_fermi_level_in_mid_gap_eV": 0.76, "growth_for_these_energies": {"favours_the_defect": "most", "chemical_potentials_from_elements_at_0_K_eV": {"Ba": -5.47, "K": -2.39}, "in_equilibrium_with": ["solid K₂SeO₃ (structure by analogy)", "solid CdO from the Materials Project", "solid CdSe from the Materials Project", "solid BaSeO₃ from the Materials Project"]}}, "ground_state": {"method": "r²SCAN", "program": "our DFT code", "energy_above_hull_meV_per_atom": 0, "magnetic_order": "none"}, "notes_on_the_results": {"notes": ["Aligned by the mean electrostatic potential, HSE06's valence-band top lies 0.63 eV below r²SCAN's, and its conduction-band bottom 0.37 eV above r²SCAN's, whose gap is 4.46 eV with the supercell's settings. Unless it is said below, a deep level stays put while those edges move, so its depth changes by that edge's shift.", "The formation energies and levels are from single points in our DFT code with r²SCAN, at the same k-point, on the structures that VASP relaxed: the perfect cell's and the defect's at charges of +1, 0 and −1. The elements' energies are our DFT code's too, as the chemical potentials are. The structures, the spins, the orbitals that decide which states count and the relaxation that follows a capture are VASP's. So are r²SCAN's own gap and band edges above.", "At a charge of +1, it has 9 O at 2.73 to 3.01 Å and 1 Se at 3.43 Å, where K had 9 O at 2.80 to 3.05 Å and 1 Se at 3.41 Å. At a charge of −1, it has 9 O at 2.82 to 3.05 Å and 1 Se at 3.51 Å, where K had 9 O at 2.80 to 3.05 Å and 1 Se at 3.41 Å, and one O atom has moved 1.2 Å off its site.", "The following capture's numbers are only for information, and aren't settled, since the energy of one of its two charges isn't. At a charge of −1 the defect can capture a hole from the valence-band top, which frees 4.16 eV. The atoms then move, by 9.8 amu^½ Å in mass-weighted distance, and give 1.37 eV to phonons, so the emission peaks at 2.80 eV. Of that relaxation, 0.35 eV is the correction for the cell's size, mostly for the ions' polarisation beyond it. The motion and its forces are only those within the cell. By the forces that set off that motion, the phonons' mean energy is 43 meV, and so the Huang–Rhys factor is 32. That makes the band 0.57 eV wide at half its height in the cold, and 0.69 eV at 300 K. The two states' parabolas cross 1.4 eV up, which is the classical barrier to capture without light. Any error in HSE06's gap passes into these energies. This capture is at the level (0/−1), 4.16 eV above the valence-band top and 1.31 eV below the conduction-band bottom. That isn't among the levels above, since the state at a charge of 0 misses being stable by 0.26 eV where it comes nearest. In that state, with one unpaired electron and 45% of the atoms' spin on one Se and one O, it has 9 O at 2.76 to 3.09 Å and 1 Se at 3.44 Å, where K had 9 O at 2.80 to 3.05 Å and 1 Se at 3.41 Å.", "At a charge of −1, but for the move of the conduction-band bottom to HSE06's, electrons are bound hardly more deeply than in the perfect crystal, if at all, and may lie on the host. So that charge isn't counted. Whether a charge more negative than +1 is stable isn't known, since that turns on an energy that this method can't give.", "These numbers aren't settled, and are only for information. With the Fermi level at the valence-band top, the formation energy came out at 2.71 eV at a charge of 0 and 6.87 eV at −1. Counted from the valence-band top, the runs put the level (+1/−1) at 4.42 eV.", "O₂ is taken as no richer than at 1000 K and 1 bar, and all else is at 0 K. With the Fermi level less than 1.97 eV above the valence-band top its energy is below zero, so it would form until it had pushed the Fermi level back."]}, "run_times": {"this_property": ["Our DFT code, r²SCAN single point (11 atoms, 4×4×4 k-mesh): 6 s on 4 vCPUs (Intel Xeon).", "Our DFT code, HSE06 single point with band energies (11 atoms, 36 k-points, bands at 3 k-points): 32 s on 16 vCPUs (Intel Xeon).", "Our DFT code, r²SCAN single point with band energies (11 atoms, 100 k-points, bands at 4 k-points): 9 s on 4 vCPUs (Intel Xeon).", "Our DFT code, r²SCAN DFPT Γ-point phonons, permittivity and Born charges with their ground state (11 atoms, 4×4×4 k-mesh, further k-points of its own for the field's response): 27 s on 16 vCPUs (Intel Xeon).", "pydefect, finite-size charge corrections, 12 runs: 2 to 3 s each on 4 vCPUs, summing to 29 s.", "Our DFT code, r²SCAN single point, 4 runs (66 atoms, 1 k-point): from 49 s to 98 s (spin-polarised) on 4 vCPUs (Intel Xeon), summing to 4.2 min.", "Its runs, timed or not, include those on the perfect crystal, and any on an element, but not those behind its hull of competing phases."]}}